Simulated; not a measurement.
{"material": "amorphous C₈₅Si₁₅ at 2.808 g/cm³", "nominal_atomic_percent": {"C": 85.0, "Si": 15.0}, "how_its_cells_were_made": "Learned potentials (NEPs) cooled 6 melts of about 100 atoms (starting temperature 4700 to 5000 K) at 160 to 690 K/ps, at the stated density. Of several coolings of each, the amorphous one of lowest energy was annealed by the learned potential PET-MAD. The amorphous ones were 5 from NEP89. VASP, in r²SCAN+rVV10 without spin, then relaxed each glass's atoms at 0 K. Springs hindered gas molecules from forming while it was hot. The density is an input. So fast a quench leaves far more dangling bonds than a real film has, and the composition may really crystallise or unmix.", "remarks": ["Some of these results are doubtful; see the notes after them."], "cell": "Number 5 of 5. One cell's values scatter about the glass's.", "atoms_in_the_cell": {"C": 85, "Si": 15}, "structure": {"method": "A learned potential's quench, last relaxed in r²SCAN+rVV10 by our DFT code.", "cubic_cell_side_angstrom": 9.483, "positions_angstrom": {"C": [[0.24, 0.09, 6.72], [8.7, 1.76, 2.42], [5.71, 3.15, 9.34], [5.06, 3.61, 4.17], [5.06, 2.06, 8.86], [2.61, 4.97, 3.08], [5.29, 5.18, 4.32], [2.38, 6.74, 4.55], [6.74, 9.1, 5.59], [9.29, 9.29, 5.41], [5.96, 5.54, 7.82], [5.58, 0.69, 9.05], [7.41, 1.38, 2.15], [6.39, 4.35, 2.37], [7.45, 4.07, 1.31], [1.55, 0.54, 6.93], [3.43, 3.69, 9.22], [4.89, 5.57, 8.89], [1.59, 6.02, 3.39], [8.11, 2.25, 9.11], [7.21, 2.89, 4.64], [3.62, 2.32, 8.44], [2.64, 1.29, 9.22], [0.81, 9.22, 4.42], [4.05, 1.45, 3.62], [2.4, 0.93, 5.87], [8.93, 4.39, 1.48], [3.88, 3.25, 1.99], [2.0, 6.64, 5.9], [4.3, 8.02, 9.03], [6.49, 0.47, 6.78], [2.03, 0.44, 4.56], [8.63, 2.88, 4.65], [5.26, 1.0, 3.12], [5.28, 8.62, 1.57], [0.37, 5.17, 3.88], [2.85, 7.14, 6.97], [5.84, 6.79, 2.83], [1.89, 0.3, 8.37], [3.71, 7.13, 4.3], [1.77, 2.25, 0.75], [4.81, 4.38, 1.7], [7.09, 3.25, 0.23], [6.32, 3.19, 3.45], [2.73, 3.83, 3.91], [2.17, 3.71, 5.17], [5.65, 0.03, 7.73], [4.61, 9.26, 0.44], [0.33, 4.05, 8.05], [2.92, 0.59, 3.47], [6.46, 2.6, 5.74], [1.25, 5.13, 7.65], [7.9, 8.12, 3.71], [4.97, 8.21, 7.7], [3.39, 0.5, 0.84], [3.43, 6.46, 1.23], [1.01, 5.64, 6.27], [0.22, 0.79, 2.06], [7.06, 1.82, 6.81], [0.85, 4.5, 5.26], [4.54, 6.26, 3.42], [6.56, 5.53, 3.35], [3.81, 5.51, 2.32], [5.07, 3.06, 5.64], [5.8, 8.27, 4.94], [6.32, 8.05, 3.55], [8.93, 3.41, 7.06], [4.05, 7.83, 6.6], [1.46, 1.2, 1.74], [4.64, 6.76, 0.35], [6.29, 1.86, 2.83], [7.99, 8.93, 4.97], [2.26, 7.14, 1.1], [9.12, 2.88, 3.31], [4.49, 7.86, 5.27], [2.91, 3.17, 1.03], [1.15, 6.99, 2.16], [5.56, 9.11, 2.77], [8.03, 2.38, 7.61], [9.29, 3.5, 5.69], [2.67, 0.47, 2.01], [9.44, 4.12, 2.87], [3.86, 2.97, 3.46], [4.8, 4.27, 0.16], [5.74, 7.23, 1.36]], "Si": [[3.16, 5.15, 7.95], [8.49, 6.55, 6.4], [9.21, 6.24, 1.1], [6.69, 7.26, 7.7], [0.1, 8.56, 2.84], [0.26, 6.6, 8.46], [0.03, 9.06, 8.46], [3.37, 2.44, 6.34], [8.18, 6.19, 4.17], [5.01, 4.91, 6.27], [7.79, 4.94, 7.85], [7.39, 7.68, 0.48], [0.21, 3.16, 0.18], [2.46, 7.98, 8.73], [7.36, 0.59, 0.44]]}}, "density": {"method": "It's an input.", "g_per_cm3": 2.81}, "pressure": {"method": "The static pressure at that density, in r²SCAN+rVV10 by our DFT code.", "known_error": "It was within 1.5 GPa of VASP's in 19 films. It depends on the quench, and isn't a prediction of a deposited film's stress.", "gpa": 2.5}, "thermal_conductivity": {"method": "Calculated by the harmonic theory of Allen and Feldman, in r²SCAN+rVV10 without spin, by our plane-wave PAW DFT code. That relaxed the cell's atoms again at its volume, to 0.003 eV/Å, and found its force constants by perturbation theory, at 500 eV and the k-point (¼, ¼, ¼). They were interpolated to 4×4×4 wavevectors. The long-ranged forces of the Born charges are left out in this cell, where the filled and empty levels at that k-point, which may be a defect's, lie within 0.5 eV, and the levels there are smeared by 0.05 eV. A mode's diffusivity sums its couplings to the others by the heat flux, and we gave that sum's delta function a Gaussian's standard deviation of 2.5 meV, which is four spacings of the lower half of the modes. The modes have Bose–Einstein statistics, and the structure is frozen at every temperature. Anharmonicity, the long free paths of sound waves, any electrons' heat and a film's interfaces are left out.", "known_error": "It failed its check, and can read far too low. For 17 films of silicon nitride, silicon and carbon at room temperature, it gave a median 0.7 of the measured value, and 0.4 to 1.0 for eight in ten. It told them apart no better than one constant does. Hydrogenated silicon came out at a third of the measured value, and a bulk diamond-like carbon at under a tenth. Three carbon films read 0.8 to 1.5 at room temperature, and 0.4 to 0.9 at 100 K.", "cautions": ["Some of these results are doubtful; see the notes after them."], "at_300_k_w_per_m_k": 1.42, "along_x_y_and_z_at_300_k_w_per_m_k": [1.55, 1.23, 1.48], "by_temperature_w_per_m_k": {"100 K": 0.403, "150 K": 0.711, "200 K": 0.991, "250 K": 1.23, "300 K": 1.42, "400 K": 1.7, "500 K": 1.88, "600 K": 1.99}, "notes_on_the_results": {"cautions": ["In this cell, halving or doubling the Gaussian changes the value at 100 K by 20%."]}}, "notes_on_the_results": {"remarks": ["1 of the 6 melts ended with crystallites or stacked layers, and is left out."]}, "run_times": ["r²SCAN+rVV10 relaxation, perturbation theory and Allen–Feldman sums in our DFT code (100 atoms): 366 s on 16 vCPUs (AMD EPYC)."]}